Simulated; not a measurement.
{"material": "amorphous Si₅₆N₄₄ at 2.608 g/cm³", "nominal_atomic_percent": {"N": 44.0, "Si": 56.0}, "how_its_cells_were_made": "Learned potentials (NEPs) cooled 6 melts of about 100 atoms (starting temperature 3400 to 3900 K) at 6 to 25 K/ps, at the stated density. Of several coolings of each, the amorphous one of lowest energy was annealed by the learned potential PET-MAD. The amorphous ones were 5 from NEP89 and 1 from the NEP fitted to PBEsol. VASP, in r²SCAN+rVV10 without spin, then relaxed each glass's atoms at 0 K. Springs hindered gas molecules from forming while it was hot. The density is an input. So fast a quench leaves far more dangling bonds than a real film has, and the composition may really crystallise or unmix.", "cell": "Number 6 of 6. One cell's values scatter about the glass's.", "atoms_in_the_cell": {"N": 44, "Si": 56}, "structure": {"method": "A learned potential's quench, last relaxed in r²SCAN+rVV10 by our DFT code.", "cubic_cell_side_angstrom": 11.17, "positions_angstrom": {"N": [[5.11, 5.13, 3.56], [2.43, 9.36, 0.57], [3.81, 10.7, 2.72], [10.83, 1.33, 0.71], [3.93, 1.13, 6.02], [2.72, 6.3, 0.46], [8.15, 2.14, 3.62], [9.43, 11.0, 2.65], [1.18, 7.91, 2.44], [5.27, 9.3, 4.83], [1.28, 9.84, 9.14], [5.15, 1.34, 1.11], [0.81, 7.51, 10.29], [1.13, 2.22, 9.66], [3.94, 2.52, 9.98], [10.87, 9.31, 4.46], [6.58, 3.55, 1.83], [8.19, 9.46, 4.5], [2.44, 1.2, 0.79], [2.4, 9.16, 4.56], [3.96, 7.83, 2.61], [8.25, 3.04, 6.3], [7.98, 1.38, 0.84], [10.72, 5.59, 2.63], [3.83, 3.73, 1.33], [10.7, 9.74, 0.33], [3.75, 6.93, 5.17], [3.42, 7.86, 9.36], [6.91, 0.53, 5.58], [9.47, 3.48, 1.72], [10.75, 2.52, 7.34], [6.53, 11.14, 2.99], [2.4, 5.51, 2.98], [9.73, 0.63, 5.4], [9.58, 2.85, 9.99], [2.01, 7.69, 7.18], [10.08, 0.26, 8.75], [4.61, 2.3, 3.63], [9.58, 5.87, 10.05], [0.77, 6.72, 4.94], [1.05, 0.22, 6.83], [1.02, 10.74, 2.48], [1.11, 3.74, 1.05], [3.51, 10.25, 7.81]], "Si": [[3.88, 6.32, 3.55], [9.04, 4.38, 9.26], [6.52, 2.29, 0.64], [10.46, 7.78, 5.24], [8.53, 10.57, 8.98], [6.47, 0.73, 8.73], [9.62, 10.44, 4.3], [6.48, 3.56, 6.58], [0.99, 9.19, 10.73], [0.11, 10.41, 8.0], [10.21, 8.28, 7.46], [2.78, 0.57, 7.25], [3.81, 2.19, 0.49], [2.08, 5.8, 7.68], [2.51, 8.91, 8.33], [4.99, 7.83, 8.54], [0.5, 4.97, 5.99], [8.51, 6.79, 0.04], [6.76, 4.52, 8.72], [3.94, 9.26, 3.69], [2.25, 7.72, 5.51], [5.67, 1.32, 6.5], [1.05, 3.04, 4.51], [10.69, 1.94, 8.97], [6.86, 6.79, 9.37], [5.02, 0.78, 2.73], [2.5, 4.79, 1.37], [5.68, 2.75, 9.71], [9.65, 3.85, 6.99], [10.74, 10.99, 1.54], [5.14, 7.8, 5.9], [9.41, 2.3, 0.47], [8.01, 0.81, 2.5], [7.89, 8.22, 7.7], [2.5, 10.84, 1.57], [6.54, 4.82, 4.64], [3.66, 4.06, 7.1], [6.68, 10.32, 4.54], [1.06, 9.34, 3.46], [2.29, 6.66, 9.98], [8.0, 3.77, 2.86], [8.43, 7.71, 4.1], [0.91, 6.41, 3.18], [2.68, 2.4, 8.73], [9.26, 9.03, 10.72], [7.18, 6.81, 5.76], [8.27, 1.65, 5.25], [5.03, 3.69, 2.59], [5.09, 10.12, 8.52], [10.46, 7.28, 9.52], [2.64, 7.83, 1.45], [11.03, 3.89, 2.31], [1.09, 2.15, 0.24], [3.49, 2.56, 5.02], [8.98, 6.06, 2.36], [0.02, 1.43, 6.02]]}}, "density": {"method": "It's an input.", "g_per_cm3": 2.61}, "pressure": {"method": "The static pressure at that density, in r²SCAN+rVV10 by our DFT code.", "known_error": "It was within 1.5 GPa of VASP's in 19 films. It depends on the quench, and isn't a prediction of a deposited film's stress.", "gpa": -3.8}, "thermal_conductivity": {"method": "Calculated by the harmonic theory of Allen and Feldman, in r²SCAN+rVV10 without spin, by our plane-wave PAW DFT code. That relaxed the cell's atoms again at its volume, to 0.003 eV/Å, and found its force constants by perturbation theory, at 500 eV and the k-point (¼, ¼, ¼). They were interpolated to 4×4×4 wavevectors. The long-ranged forces of the Born charges are left out in this cell, where the filled and empty levels at that k-point, which may be a defect's, lie within 0.5 eV, and the levels there are smeared by 0.05 eV. A mode's diffusivity sums its couplings to the others by the heat flux, and we gave that sum's delta function a Gaussian's standard deviation of 1.5 meV, which is four spacings of the lower half of the modes. The modes have Bose–Einstein statistics, and the structure is frozen at every temperature. Anharmonicity, the long free paths of sound waves, any electrons' heat and a film's interfaces are left out.", "known_error": "It failed its check, and can read far too low. For 17 films of silicon nitride, silicon and carbon at room temperature, it gave a median 0.7 of the measured value, and 0.4 to 1.0 for eight in ten. It told them apart no better than one constant does. Hydrogenated silicon came out at a third of the measured value, and a bulk diamond-like carbon at under a tenth. Three carbon films read 0.8 to 1.5 at room temperature, and 0.4 to 0.9 at 100 K.", "cautions": ["Some of these results are doubtful; see the notes after them."], "at_300_k_w_per_m_k": 0.959, "along_x_y_and_z_at_300_k_w_per_m_k": [1.1, 0.928, 0.849], "by_temperature_w_per_m_k": {"100 K": 0.427, "150 K": 0.64, "200 K": 0.787, "250 K": 0.888, "300 K": 0.959, "400 K": 1.05, "500 K": 1.1, "600 K": 1.13}, "notes_on_the_results": {"cautions": ["In this cell, halving or doubling the Gaussian changes the value at 100 K by 19%."]}}, "run_times": ["r²SCAN+rVV10 relaxation, perturbation theory and Allen–Feldman sums in our DFT code (100 atoms): 518 s on 16 vCPUs (AMD EPYC)."]}